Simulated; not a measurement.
{"material": "amorphous As₂₈Sb₆Te₅₂Se₁₄", "family": "selector and phase-change alloys", "design": {"base": "Te", "second": "As", "second_percent": 28, "third": "Se", "third_percent": 14, "fourth": "Sb", "fourth_percent": 6}, "nominal_atomic_percent": {"As": 28.0, "Sb": 6.0, "Se": 14.0, "Te": 52.0}, "method": "One cell of this glass, which learned potentials quenched from the melt and DFT then relaxed. One cell's values scatter about the glass's. The melts were cooled under a load, which was chosen to bring six trial glasses near their measured densities. So fast a quench leaves more disorder than a real glass has, and the composition may really crystallise or unmix. VASP then calculated the cells in r²SCAN+rVV10 at one k-point, without spin. A cell counts as relaxed if no force is over 0.15 eV/Å. A learned potential proposes how the ions follow a strain or a field, and directions in which it slides are pinned. That can leave one cell's modulus a fifth too high. The moduli are Voigt's averages, an upper bound. Neighbours are counted within 0.4 Å of the sum of their covalent radii but not across four-membered rings, and their means are over the atoms. The mean bond length averages each kind of bond's median. The formation energy is from the elements' crystals and molecules, whose runs had their own cutoff and k-meshes, with no correction. The electrons' responses are plain r²SCAN's. The spectrum is of independent electrons on a finer mesh, with the empty bands raised by HSE06's shift. Tauc's line is fitted where α is 100,000 to 400,000 per cm. The index is at 1550 nm, from that spectrum alone. The index leaves out the defects' absorption, below the Tauc gap or under 0.25 eV in r²SCAN. A nearly gapless cell's index can be a fifth from the others'.", "check_against_measurements": {"summary": "Against measurements on chalcogenide films and glasses, this method's mean error, and its root-mean-square error in a change, were: density 3% low and 4% (32 cases, and 1 with no value); Young's modulus 14% low and 20% (32 cases); index 7% high and 11% (18 cases); dielectric constant κ 4% high and 24% (8 cases, and 2 with no value); Tauc gap 22% low and 29% (27 cases). Over amorphous materials of all sorts, they were 1% high and 2% for 50 bond lengths, and 1% high and 13% for 53 coordination numbers. Between like materials the Tauc gap did no better than predicting no change. There were too few cases to judge dielectric constant κ. No formation energy or thermal conductivity was compared.", "properties": {"density": {"bar": "met", "least_change_taken_as_resolved": "10%"}, "Young's modulus": {"bar": "missed, with an error in a change of 20%, against a bar of 13% and 44% for predicting no change", "least_change_taken_as_resolved": "22%"}, "refractive index": {"bar": "missed, with an error in a change of 11%, against a bar of 3.5% and 22% for predicting no change", "least_change_taken_as_resolved": "13%"}, "mean bond length": {"bar": "missed, with an error in a change of 2.7% among films, against a bar of 2% and 22% for predicting no change", "least_change_taken_as_resolved": "4%"}, "mean coordination number": {"bar": "missed, with an error in a change of 13% (15% among films), against a bar of 10% and 69% for predicting no change", "least_change_taken_as_resolved": "17%"}}, "failed": {"Tauc gap, between like materials": "an error in a change of 29%, against a bar of 9% and 24% for predicting no change"}}, "atoms_in_the_cell": {"As": 28, "Sb": 6, "Se": 14, "Te": 52}, "density_g_per_cm3": 5.317, "youngs_modulus_gpa": 16.912, "mean_coordination": 2.4, "mean_bond_length_angstrom": 2.671, "formation_energy_ev_per_atom": 0.07, "bulk_modulus_gpa": 15.494, "shear_modulus_gpa": 6.415, "failures": [], "structure_from_the_learned_potential": {"cubic_cell_side_angstrom": 14.73, "positions_angstrom": {"As": [[10.827, 11.46, 6.484], [9.736, 2.491, 3.629], [10.859, 2.624, 13.482], [7.571, 13.28, 13.03], [13.883, 7.412, 2.063], [0.701, 14.052, 11.562], [11.918, 9.027, 2.146], [14.424, 3.775, 2.317], [5.141, 9.022, 7.725], [13.117, 6.26, 4.875], [12.426, 0.656, 2.725], [13.586, 12.553, 9.191], [2.145, 11.975, 2.734], [4.08, 0.236, 11.552], [0.958, 4.435, 0.277], [12.079, 5.581, 14.049], [4.294, 2.585, 10.707], [0.674, 5.399, 8.005], [7.188, 8.737, 9.125], [4.312, 9.954, 11.58], [7.158, 2.218, 0.737], [11.176, 12.835, 9.801], [3.7, 3.359, 4.046], [1.509, 9.482, 8.781], [14.626, 10.977, 2.998], [2.704, 13.362, 5.73], [4.783, 2.008, 8.32], [2.265, 5.387, 3.781]], "Sb": [[8.651, 2.434, 7.479], [6.294, 11.415, 3.61], [8.743, 10.177, 11.31], [12.56, 7.908, 9.039], [6.399, 0.046, 3.16], [7.844, 10.175, 0.39]], "Se": [[8.673, 11.424, 2.502], [10.681, 10.499, 9.552], [12.109, 2.355, 4.379], [14.402, 1.473, 1.595], [7.326, 12.293, 10.809], [0.916, 9.084, 1.877], [13.3, 5.326, 9.196], [4.38, 0.153, 1.448], [11.134, 12.351, 4.273], [10.49, 13.566, 7.614], [3.073, 11.137, 4.834], [1.663, 14.17, 3.692], [6.806, 2.672, 3.106], [2.604, 5.848, 1.428]], "Te": [[14.6, 3.462, 6.383], [5.209, 4.41, 13.093], [2.421, 11.833, 9.473], [6.377, 0.862, 12.621], [13.896, 0.075, 7.853], [9.335, 2.982, 11.348], [6.094, 5.625, 0.802], [13.2, 3.544, 12.759], [4.99, 14.721, 5.653], [3.416, 2.567, 1.536], [3.587, 8.095, 9.771], [9.325, 5.534, 9.077], [1.476, 0.766, 9.269], [5.725, 12.096, 14.519], [10.309, 11.35, 13.54], [13.421, 10.973, 7.108], [6.005, 8.306, 12.754], [8.938, 0.625, 5.321], [8.687, 7.641, 7.299], [8.899, 0.28, 1.002], [2.342, 12.012, 13.828], [4.88, 11.625, 7.902], [0.166, 7.458, 6.375], [2.726, 9.279, 13.552], [14.324, 11.735, 13.412], [11.71, 8.899, 13.517], [9.796, 7.692, 1.163], [1.838, 3.497, 10.617], [9.288, 4.829, 4.902], [14.575, 8.92, 10.761], [6.975, 0.69, 8.917], [2.87, 5.702, 12.416], [11.702, 8.49, 4.697], [10.687, 7.154, 11.14], [13.127, 0.568, 11.452], [5.977, 4.238, 7.503], [4.246, 6.996, 4.601], [10.852, 1.842, 9.288], [5.726, 8.933, 2.2], [3.661, 5.766, 7.026], [11.259, 0.051, 13.576], [2.125, 0.667, 13.318], [7.87, 7.286, 3.264], [13.522, 12.591, 1.18], [14.397, 6.775, 14.237], [7.336, 10.781, 6.117], [13.454, 13.542, 4.418], [2.198, 2.067, 5.819], [11.984, 4.618, 1.786], [11.483, 5.092, 6.722], [8.486, 4.446, 0.054], [6.677, 6.614, 10.648]]}}, "structure_relaxed_by_dft": {"cubic_cell_side_angstrom": 14.889, "positions_angstrom": {"As": [[10.776, 11.428, 6.443], [9.939, 2.647, 3.644], [11.066, 2.649, 13.373], [7.527, 13.484, 13.331], [13.983, 7.522, 2.013], [0.578, 14.224, 11.376], [12.046, 9.16, 2.237], [14.67, 3.76, 2.684], [5.24, 9.164, 7.983], [13.299, 6.305, 4.973], [12.685, 0.598, 2.94], [13.639, 12.753, 9.013], [1.98, 11.99, 3.082], [4.116, 0.236, 11.454], [1.262, 4.25, 0.701], [12.185, 5.548, 14.253], [4.431, 2.619, 10.658], [0.863, 5.524, 8.102], [7.334, 8.957, 9.396], [4.203, 10.106, 11.862], [7.948, 1.92, 0.388], [11.219, 13.111, 9.712], [3.915, 3.727, 4.047], [1.581, 9.43, 8.927], [14.573, 11.031, 3.041], [3.065, 13.312, 5.965], [4.783, 2.007, 8.244], [2.451, 5.73, 3.968]], "Sb": [[8.587, 2.267, 7.388], [5.915, 11.302, 3.885], [8.864, 10.416, 11.578], [12.796, 7.851, 9.061], [5.844, 14.753, 2.22], [7.828, 10.313, 0.674]], "Se": [[8.284, 11.736, 2.814], [10.927, 10.747, 9.942], [12.2, 2.354, 4.53], [14.74, 1.479, 1.953], [7.466, 12.6, 11.099], [0.845, 9.263, 1.875], [13.687, 5.367, 9.383], [3.383, 0.513, 1.5], [11.118, 12.35, 4.221], [10.367, 13.54, 7.513], [2.879, 11.049, 5.191], [1.55, 14.088, 4.161], [6.663, 2.375, 2.386], [2.576, 6.117, 1.537]], "Te": [[0.175, 3.589, 6.344], [5.491, 4.388, 13.131], [2.243, 11.899, 9.478], [6.115, 0.832, 13.093], [14.164, 0.039, 7.584], [9.511, 2.859, 11.23], [6.433, 5.675, 0.659], [13.421, 3.637, 12.877], [5.418, 14.432, 5.069], [3.618, 3.059, 1.42], [3.659, 8.164, 10.083], [9.364, 5.698, 9.264], [1.471, 0.755, 9.231], [5.682, 12.08, 14.6], [10.055, 11.582, 14.029], [13.361, 10.998, 7.12], [6.134, 8.68, 12.942], [8.864, 0.705, 5.079], [8.724, 7.792, 7.499], [9.858, 0.433, 1.377], [2.336, 12.236, 13.911], [4.843, 11.767, 8.166], [0.176, 7.568, 6.513], [2.579, 9.424, 13.789], [14.463, 12.019, 13.618], [11.939, 9.341, 13.864], [9.964, 7.853, 1.128], [1.974, 3.512, 10.736], [9.513, 4.883, 5.19], [14.665, 9.1, 10.814], [6.872, 0.497, 8.813], [3.003, 5.555, 12.682], [11.765, 8.455, 4.779], [10.847, 7.259, 11.172], [13.285, 0.758, 11.334], [6.144, 4.147, 7.435], [4.446, 7.222, 4.924], [10.919, 1.779, 9.048], [5.691, 8.738, 2.388], [3.843, 5.803, 7.304], [11.677, 0.12, 13.626], [2.112, 0.553, 13.144], [8.042, 7.293, 3.242], [13.779, 12.896, 1.26], [14.164, 7.26, 14.265], [7.221, 10.769, 6.3], [13.426, 13.504, 4.687], [2.44, 2.206, 5.578], [12.291, 4.701, 1.864], [11.804, 5.068, 6.82], [8.795, 4.45, 14.869], [6.945, 6.826, 10.956]]}}, "run_times": ["melt and quench on a learned NEP in LAMMPS, and an anneal on PET-MAD-S 1.6, 6 runs (100 atoms): 967 to 1,066 s each on 4 vCPUs (AMD EPYC).", "r²SCAN+rVV10 relaxation in VASP, 6 runs (100 atoms): 1,178 to 3,020 s each on 16 vCPUs (AMD EPYC).", "r²SCAN response to a field in VASP, 2 runs (100 atoms): 3,425 to 3,476 s each on 16 vCPUs (AMD EPYC).", "r²SCAN+rVV10 force constants in VASP, 2 runs (100 atoms): 484 to 737 s each on 16 vCPUs (Intel Xeon).", "r²SCAN+rVV10 elastic constants in VASP, 6 runs (100 atoms): 1,196 to 1,470 s each on 16 vCPUs (AMD EPYC, Intel Xeon).", "HSE06 levels in VASP, 4 runs (100 atoms): 169 to 237 s each on 16 vCPUs (AMD EPYC, Intel Xeon).", "r²SCAN optical spectrum in VASP, 4 runs (100 atoms): 438 to 747 s each on 16 vCPUs (AMD EPYC, Intel Xeon).", "r²SCAN response to a field in VASP, with no result, 2 runs: 9,753 to 11,900 s each on 16 vCPUs (AMD EPYC)."]}